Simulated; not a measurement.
{"material": "amorphous SiO₂/largely crystalline HfO₂ with an oxide layer of 75% P and 25% Sr", "family": "dipole layers between amorphous silica and largely crystalline hafnia", "design": {"dopant": "Sr", "codopant": "P", "share": 75}, "added_cations_1e14_per_cm2": {"P": 5.44, "Sr": 1.81}, "method": "Learned potentials made this structure. NEP89 quenched the two films, and PET-MAD relaxed them, and then, with every mass set to 25 u, melted the middle of the stack at 5000 K, held it at 3200 K for 4.5 ps, cooled it to 1400 K in 9 ps and then to 100 K, and relaxed it. r²SCAN at 500 eV (PAW, Γ point, dipole correction) then relaxed it for up to 12 steps, towards 0.12 eV/Å. Atoms tagged 0 stayed where the potentials put them, and those tagged 2 moved as one body. The undoped stacks' and crystalline oxides' values were calculated beforehand in the DFT code, with the same PAW files. A threshold shift is the vacuum step of a blank, which is the same stack with a layer of HfO₂, less this stack's. In trials with P alone, no chain of bonds joined the silica to the hafnia in 3 of 16 cells. The shift of such a cell is that of two separate faces with the oxide between them, and not of a bonded gate stack.", "check_against_measurements": "This method missed its check: for six elements, differences between mean shifts were 0.32 V off, where 0.25 was allowed and predicting no change gives 0.44. That supports a large change's direction, and not its size. The other quantities are unchecked. No measured shift was compared for P. Measured with Sr alone, in other stacks: the most negative of five caps of unknown dose (Kirsch et al., Applied Physics Letters, 2008), whose shifts were 0.25 to 0.6 V in size (Sivasubramani et al., VLSI Symposium 2007).", "limits": "There is no silicon channel, gate metal or fixed charge, and the layer was put at the interface by hand. The potentials have no explicit long-range electrostatics. PET-MAD's energies favour large dipoles more than r²SCAN's do, so it probably exaggerates differences between layers. The slab's free faces can set its gap. The melt's height is fixed by an assumed volume for each oxide, which the added thickness mostly repeats.", "note": "This is one small glass. Its step scatters from glass to glass by 0.6 to 1.2 V, depending on the layer, so only the mean of many is a prediction. A state's shares are as the DFT code divides it among the atoms, and another division would give other shares.", "zero_of_the_shifts": "The blank only adds HfO₂ to HfO₂, which should shift nothing, yet its vacuum step lies 0.26 ± 0.05 V from that of the stack with no layer, for an unknown cause. So the zero of these shifts is unsure by about that much, and those from the blank were mostly more negative than the measured ones.", "threshold_shift_of_all_cells_V": {"mean": -0.526, "standard_error": 0.096, "cells": 126, "mean_from_the_stack_with_no_layer": -0.262}, "r2SCAN": {"vacuum_step_hafnia_less_silica_eV": 0.706, "slab_gap_eV": 3.013, "highest_filled_state_shares": {"O": 0.96, "Si": 0.0, "Hf": 0.04, "P": 0.0, "Sr": 0.0}, "lowest_empty_state_shares": {"O": 0.6, "Si": 0.08, "Hf": 0.0, "P": 0.31, "Sr": 0.01}, "threshold_shift_V": -1.454, "largest_force_left_eV_per_angstrom": 0.161, "dopants": {"P": {"effective_coordination_number": 3.6, "oxygen_bond_angstrom": 1.518, "share_of_its_oxygens_on_Si": 0.14, "share_of_its_oxygens_on_Hf": 0.59}, "Sr": {"effective_coordination_number": 5.03, "oxygen_bond_angstrom": 2.546, "share_of_its_oxygens_on_Si": 0.0, "share_of_its_oxygens_on_Hf": 0.67}}, "Si_O_Si_bridges": 45, "oxygens_on_one_Si": 5, "O_O_bonds": 0}, "structure_from_the_learned_potentials": {"cell_angstrom": [10.5, 10.5, 30.0], "elements": "O Si Si O Si Si O O O O O O O O Si Si O Si O O Si O Si O O O O O O O O O Si Si Si Si O Si O O O O O O O O O Si Si Si O O Si O Si Si Si O O Si O Si O O O O O O O O Si O O O O Hf O Hf Hf O O Hf O O Hf O O O O O O O O O Hf O O O O Hf Hf O Hf Hf Hf O O Hf O Hf O O Hf Hf Hf O Hf O Hf Hf O Hf O O O O O O O O O O O O Hf O O Hf O O Hf Hf O O O P O O O P P P O O P Sr O O Sr O O P O O O O O O O", "tags": "0011110101001001111010101000011110000011100111111000010001011110000010012121122121112112222211121212122112222122222112121111111221211112222112121111111111111111111111111", "positions_angstrom": [[3.792, 8.636, 7.677], [7.759, 6.128, 5.944], [8.954, 0.942, 8.938], [5.481, 9.288, 12.263], [10.394, 8.766, 8.857], [2.002, 9.618, 11.079], [2.529, 9.743, 5.748], [4.039, 5.244, 9.862], [0.84, 8.974, 7.551], [9.692, 7.326, 9.046], [9.82, 1.981, 8.079], [0.315, 0.647, 6.059], [0.774, 9.092, 10.165], [5.934, 2.507, 5.653], [5.158, 8.145, 8.418], [6.654, 10.238, 11.598], [8.109, 3.376, 11.884], [3.13, 1.257, 9.107], [1.643, 4.634, 11.45], [5.305, 6.587, 8.036], [0.899, 1.169, 13.053], [7.894, 6.068, 7.555], [4.829, 5.21, 11.288], [7.062, 10.428, 5.608], [6.473, 2.975, 9.744], [6.581, 5.103, 5.496], [7.075, 1.338, 7.806], [5.059, 8.904, 5.37], [7.426, 7.683, 5.535], [5.118, 8.248, 10.0], [2.976, 8.424, 11.567], [6.098, 0.308, 10.188], [7.481, 4.022, 10.551], [0.003, 4.905, 6.083], [1.467, 10.311, 6.832], [2.9, 5.617, 5.877], [6.392, 8.9, 7.675], [5.436, 4.038, 5.961], [4.088, 3.924, 11.981], [4.644, 6.626, 12.074], [7.923, 9.121, 11.47], [0.161, 3.307, 5.929], [8.515, 2.015, 5.757], [6.398, 5.108, 11.051], [1.393, 10.27, 12.396], [8.467, 1.357, 10.317], [2.812, 2.645, 9.948], [8.429, 1.964, 12.61], [6.069, 1.545, 9.13], [7.073, 1.446, 6.187], [10.377, 5.223, 7.682], [4.625, 1.343, 8.385], [3.629, 8.592, 6.041], [8.619, 4.82, 9.678], [6.535, 8.962, 6.036], [9.963, 1.967, 6.459], [4.356, 5.309, 8.3], [1.976, 2.273, 12.466], [9.2, 5.596, 5.362], [2.684, 3.272, 11.461], [2.987, 0.098, 10.228], [4.56, 8.153, 11.514], [9.223, 9.901, 8.627], [1.372, 5.433, 5.409], [4.016, 4.548, 5.29], [2.956, 5.472, 7.502], [5.168, 4.098, 7.576], [2.117, 0.875, 7.906], [9.95, 1.488, 12.397], [3.246, 7.139, 5.469], [9.157, 5.873, 8.534], [7.185, 0.886, 12.565], [4.327, 7.485, 24.71], [2.981, 4.258, 18.752], [0.829, 10.3, 24.665], [6.196, 10.299, 20.527], [3.84, 1.208, 20.352], [0.829, 3.68, 23.175], [4.329, 8.931, 23.188], [0.814, 4.051, 21.01], [6.081, 5.095, 22.694], [4.229, 7.832, 19.298], [10.084, 6.255, 16.512], [8.893, 4.239, 18.621], [4.328, 3.679, 23.178], [7.836, 4.392, 15.361], [2.693, 9.397, 18.648], [6.08, 10.344, 22.704], [0.828, 5.045, 24.65], [7.826, 10.299, 24.665], [7.831, 5.046, 24.65], [2.579, 5.093, 22.694], [7.9, 3.808, 21.054], [9.352, 1.642, 19.251], [2.507, 10.296, 20.57], [7.826, 2.241, 24.706], [8.981, 8.862, 13.778], [7.826, 7.486, 24.709], [0.33, 0.686, 17.395], [6.077, 6.341, 24.28], [9.533, 4.942, 20.453], [4.326, 2.239, 24.708], [0.829, 8.933, 23.191], [9.403, 4.51, 16.726], [7.487, 2.44, 18.797], [2.579, 2.565, 22.893], [9.579, 7.818, 22.899], [7.828, 8.932, 23.189], [9.577, 10.345, 22.709], [6.41, 5.216, 20.62], [6.077, 7.818, 22.898], [2.578, 10.346, 22.706], [9.578, 6.34, 24.28], [9.577, 1.098, 24.29], [2.578, 6.341, 24.28], [10.488, 6.569, 19.772], [2.543, 4.989, 20.533], [0.828, 2.241, 24.705], [9.593, 8.185, 20.464], [6.078, 1.094, 24.287], [8.169, 2.426, 16.698], [1.661, 1.924, 16.267], [8.118, 6.77, 12.429], [0.852, 8.953, 21.127], [5.674, 2.047, 17.787], [6.129, 4.007, 19.073], [6.442, 1.68, 20.339], [9.577, 2.566, 22.895], [4.332, 10.297, 24.662], [4.34, 9.126, 20.975], [4.329, 5.045, 24.651], [5.54, 9.403, 18.699], [2.748, 6.838, 20.063], [9.878, 9.604, 18.993], [4.648, 1.309, 16.253], [9.579, 5.093, 22.693], [6.076, 2.566, 22.894], [7.827, 3.68, 23.176], [2.579, 7.819, 22.898], [4.337, 4.073, 21.021], [4.352, 2.768, 19.166], [2.578, 1.096, 24.288], [7.785, 9.161, 21.026], [0.828, 7.486, 24.709], [3.269, 2.203, 15.161], [10.365, 0.588, 18.863], [6.059, 10.23, 16.353], [1.93, 5.41, 13.887], [3.189, 1.822, 17.676], [7.524, 2.874, 15.353], [2.786, 8.96, 17.125], [8.385, 8.181, 12.622], [1.05, 0.883, 19.797], [8.133, 6.423, 20.717], [1.335, 5.656, 12.569], [2.001, 5.814, 16.681], [8.432, 2.276, 14.233], [7.435, 0.224, 18.485], [9.673, 8.674, 16.304], [6.093, 2.454, 15.152], [5.666, 6.673, 19.589], [6.694, 9.674, 17.624], [3.28, 10.102, 16.259], [3.78, 7.746, 17.252], [0.461, 6.745, 12.16], [7.534, 8.463, 17.371], [1.508, 8.348, 16.617], [0.684, 3.65, 16.452], [0.809, 1.086, 14.629]]}, "structure_after_r2SCAN": {"cell_angstrom": [10.5, 10.5, 30.0], "elements": "O Si Si O Si Si O O O O O O O O Si Si O Si O O Si O Si O O O O O O O O O Si Si Si Si O Si O O O O O O O O O Si Si Si O O Si O Si Si Si O O Si O Si O O O O O O O O Si O O O O Hf O Hf Hf O O Hf O O Hf O O O O O O O O O Hf O O O O Hf Hf O Hf Hf Hf O O Hf O Hf O O Hf Hf Hf O Hf O Hf Hf O Hf O O O O O O O O O O O O Hf O O Hf O O Hf Hf O O O P O O O P P P O O P Sr O O Sr O O P O O O O O O O", "tags": "0011110101001001111010101000011110000011100111111000010001011110000010012121122121112112222211121212122112222122222112121111111221211112222112121111111111111111111111111", "positions_angstrom": [[3.792, 8.636, 7.677], [7.759, 6.128, 5.944], [8.814, 0.939, 8.81], [5.357, 9.315, 12.281], [10.35, 8.807, 8.833], [1.944, 9.677, 11.065], [2.529, 9.743, 5.748], [4.056, 5.272, 9.856], [0.84, 8.974, 7.551], [9.68, 7.351, 8.994], [9.82, 1.981, 8.079], [0.315, 0.647, 6.059], [0.674, 9.251, 10.143], [5.934, 2.507, 5.653], [5.158, 8.145, 8.418], [6.538, 10.257, 11.632], [8.124, 3.333, 11.787], [3.135, 1.276, 9.096], [1.578, 4.706, 11.145], [5.305, 6.587, 8.036], [0.825, 1.241, 12.978], [7.894, 6.068, 7.555], [4.782, 5.229, 11.319], [7.062, 10.428, 5.608], [6.403, 3.045, 9.706], [6.581, 5.103, 5.496], [7.075, 1.338, 7.806], [5.059, 8.904, 5.37], [7.426, 7.683, 5.535], [5.092, 8.259, 9.995], [2.887, 8.424, 11.467], [5.926, 0.345, 10.251], [7.431, 4.052, 10.54], [0.003, 4.905, 6.083], [1.467, 10.311, 6.832], [2.9, 5.617, 5.877], [6.392, 8.9, 7.675], [5.436, 4.038, 5.961], [3.972, 3.963, 11.956], [4.579, 6.658, 12.062], [7.788, 9.146, 11.438], [0.161, 3.307, 5.929], [8.515, 2.015, 5.757], [6.359, 5.099, 11.132], [1.417, 10.328, 12.417], [8.218, 1.312, 10.159], [2.818, 2.697, 9.849], [8.374, 1.961, 12.602], [6.068, 1.558, 9.184], [7.073, 1.446, 6.187], [10.377, 5.223, 7.682], [4.625, 1.343, 8.385], [3.629, 8.592, 6.041], [8.574, 4.856, 9.675], [6.535, 8.962, 6.036], [9.963, 1.967, 6.459], [4.356, 5.309, 8.3], [1.765, 2.381, 12.263], [9.2, 5.596, 5.362], [2.588, 3.36, 11.336], [2.952, 0.146, 10.232], [4.48, 8.174, 11.498], [9.166, 9.908, 8.509], [1.372, 5.433, 5.409], [4.016, 4.548, 5.29], [2.956, 5.472, 7.502], [5.168, 4.098, 7.576], [2.117, 0.875, 7.906], [9.833, 1.35, 12.319], [3.246, 7.139, 5.469], [9.157, 5.873, 8.534], [7.106, 0.915, 12.575], [4.585, 8.055, 24.472], [3.136, 4.86, 18.552], [1.088, 10.869, 24.427], [6.467, 10.803, 20.327], [3.956, 1.859, 20.116], [1.087, 4.25, 22.937], [4.588, 9.501, 22.95], [1.072, 4.608, 20.783], [6.339, 5.664, 22.456], [4.534, 8.434, 19.021], [10.19, 6.837, 16.332], [9.153, 4.764, 18.351], [4.586, 4.249, 22.94], [8.159, 4.814, 14.838], [2.953, 10.005, 18.434], [6.339, 10.914, 22.466], [1.086, 5.615, 24.412], [8.085, 10.869, 24.427], [8.089, 5.616, 24.412], [2.837, 5.663, 22.456], [8.121, 4.364, 20.79], [9.498, 2.163, 19.148], [2.73, 10.872, 20.347], [8.084, 2.811, 24.468], [9.103, 9.01, 13.597], [8.084, 8.056, 24.471], [0.43, 1.285, 17.228], [6.336, 6.911, 24.042], [9.788, 5.445, 20.191], [4.585, 2.809, 24.47], [1.087, 9.503, 22.953], [9.554, 5.071, 16.422], [7.672, 2.997, 18.571], [2.838, 3.135, 22.655], [9.837, 8.388, 22.661], [8.087, 9.502, 22.951], [9.836, 10.915, 22.471], [6.644, 5.782, 20.376], [6.336, 8.388, 22.659], [2.836, 10.916, 22.468], [9.836, 6.91, 24.042], [9.835, 1.668, 24.051], [2.836, 6.911, 24.042], [10.812, 7.06, 19.518], [2.765, 5.625, 20.336], [1.087, 2.811, 24.467], [9.872, 8.671, 20.252], [6.336, 1.664, 24.049], [8.236, 3.107, 16.494], [1.762, 2.453, 16.031], [8.097, 6.837, 12.455], [1.11, 9.482, 20.888], [5.788, 2.598, 17.567], [6.328, 4.573, 18.83], [6.663, 2.167, 20.08], [9.836, 3.136, 22.657], [4.591, 10.867, 24.424], [4.606, 9.711, 20.713], [4.588, 5.615, 24.413], [5.805, 10.044, 18.428], [3.038, 7.436, 19.737], [10.055, 10.13, 18.794], [4.747, 1.925, 16.0], [9.837, 5.663, 22.455], [6.335, 3.136, 22.656], [8.085, 4.25, 22.938], [2.837, 8.389, 22.66], [4.575, 4.692, 20.767], [4.504, 3.369, 18.931], [2.836, 1.666, 24.05], [8.064, 9.696, 20.78], [1.087, 8.055, 24.471], [3.309, 2.659, 14.835], [10.51, 1.129, 18.704], [6.136, 10.865, 16.032], [1.708, 5.679, 13.507], [3.289, 2.483, 17.387], [7.647, 3.391, 15.099], [2.974, 9.552, 16.926], [8.389, 8.249, 12.569], [1.219, 1.4, 19.605], [8.421, 6.958, 20.454], [1.17, 5.815, 12.159], [2.067, 6.445, 16.857], [8.432, 2.408, 14.169], [7.725, 0.856, 17.996], [9.875, 9.33, 16.099], [6.172, 3.153, 14.921], [5.973, 7.286, 19.345], [6.873, 10.317, 17.261], [3.391, 10.702, 16.035], [3.997, 8.36, 16.994], [0.288, 6.82, 11.584], [7.643, 9.08, 16.923], [1.676, 8.921, 16.498], [0.822, 4.205, 16.184], [0.802, 1.341, 14.552]]}, "run_times": ["melt and quench of 2 cells with the learned potential PET-MAD, 64 runs (169 atoms): 3,320 to 8,867 s each on 4 vCPUs (AMD EPYC).", "r²SCAN relaxation, 127 runs (169 atoms): 142 to 1,340 s each on 16 vCPUs (AMD EPYC, Intel Xeon).", "HSE06 single point, 4 runs (169 atoms): 420 to 1,516 s each on 16 vCPUs (AMD EPYC, Intel Xeon)."]}